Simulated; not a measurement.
{"formula": "Sr2CaIrO6", "space_group": "Fm-3m", "property": "Mössbauer parameters", "of": {"nucleus": "193Ir"}, "method": {"name": "r²SCAN", "program": "dft", "known_error": "These runs use the DFT code's usual PAW data, as the ground state did."}, "notes": ["The hyperfine field rests on the calculated magnetic order, leaves out its orbital and dipolar parts, which can be as large, and isn't given as a value. It has hardly been tested at this nucleus, and may be several times off.", "Spin–orbit coupling is left out, which can move the gradients at and beside Ir. In our tests it moved some heavy elements' by next to nothing, and Bi's in Bi₂Se₃ by over half.", "The gradients are those of the magnetic state, whose order, uneven filling of the orbitals or slight distortion can give a site a gradient or an asymmetry that the structure's symmetry forbids.", "The gradient at Ir depends on how its open d shell is filled, which spin–orbit coupling, left out here, can change. In our tests on four salts of Fe with nearly degenerate d orbitals, the splittings were mostly 1.6 to 3 times too large.", "The remaining notes are on the crystal's structure and ground state.", "The magnetic orders were compared without spin–orbit coupling, which is strong on Ir, and can change which is lowest.", "r²SCAN can choose the wrong magnetic order, or give one to a crystal that really has none."], "caution": "The crystal's structure or ground state is in some doubt; see the notes after the results.", "structure": {"cell": {"a": 8.22}, "sites": [["Sr", "8c", 0.25, 0.25, 0.25], ["Ca", "4a", 0, 0, 0], ["Ir", "4b", 0.5, 0.5, 0.5], ["O", "24e", 0.2678, 0, 0]], "relaxed_in": "r²SCAN", "starting_structure": "a calculated one from the Open Quantum Materials Database"}, "values": {"sites": {"Ir": {"isomer_shift_mm_per_s": 1.24, "quadrupole_splitting_mm_per_s": -0.04, "Vzz_1e21_V_per_m2": -0.26, "asymmetry": 0, "Vzz_axis": "along ⟨100⟩ (towards a neighbouring O)", "contact_hyperfine_field_T": null}}}, "ground_state": {"method": "r²SCAN", "program": "dft", "energy_above_hull_meV_per_atom": 49, "magnetic_order": "antiferromagnetic"}, "notes_on_the_results": {"notes": ["The parameters are for atoms at rest. Velocities are for the γ ray of 73 keV. The splitting has the sign of eQVzz, for the ground level's tabulated quadrupole moment Q of +751 mb (Stone, IAEA, INDC(NDS)-0833, 2021).", "At Ir the calculation gives a contact hyperfine field of size 91.8 T.", "By Löwdin's projections in the DFT code, Ir's d orbitals hold 6.50 electrons, and dxy + dx²−y² − (dxz + dyz)/2 − dz² is −0.01, with z along the axis of Vzz. These counts move charge from anions to cations, so they compare only between sites with like neighbours, and to about 0.03 electron. A positive imbalance makes Vzz more positive, but uneven p orbitals, which aren't counted, often outweigh it.", "The isomer shift is against Ir metal, from the density at the nucleus by a straight line that is fitted to the measured shifts of 7 sites. So few sites make the known error itself unsure, and five of them are complex ions, which we calculated in salts of our own choice.", "The structure's symmetry would allow no gradient at Ir, but the magnetic order, or a distortion too slight to be shown, breaks that symmetry.", "The remaining notes are on the crystal's structure and ground state.", "The crystal lies 49 meV per atom above another structure of this formula, one from the Materials Project in space group P2_1/c.", "Without a U, the gap in r²SCAN of a compound with moments on an open d shell can be several times too narrow."]}, "run_times": {"this_property": ["r²SCAN single point with electric field gradients (20 atoms, 150 k-points, spin-polarised): 33 s on 4 vCPUs (Intel Xeon).", "r²SCAN single point (20 atoms, 150 k-points, spin-polarised): 14 s on 16 vCPUs (AMD EPYC).", "Together these used 5.9 vCPU-minutes."]}}